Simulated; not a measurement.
{"formula": "Sc4GeN3", "space_group": "P6_3/mmc", "property": "band gap", "method": {"name": "HSE06, without phonons or spin–orbit coupling", "program": "dft", "known_error": "In our tests HSE06 closed several narrow gaps, of up to 0.3 eV, and an optical one of 0.75 eV. A zero can also be false where the real crystal has a lower symmetry."}, "notes": ["The calculation keeps the crystal's symmetry, so it could miss a gap that needs orbitals or charges to order, or atoms to pair."], "structure": {"cell": {"a": 3.212, "c": 23.861}, "sites": [["Sc", "4e", 0, 0, 0.1584], ["Sc", "4f", "1/3", "2/3", 0.0528], ["Ge", "2c", "1/3", "2/3", 0.25], ["N", "2a", 0, 0, 0], ["N", "4f", "1/3", "2/3", 0.6106]], "relaxed_in": "r²SCAN", "starting_structure": "a calculated one from the Open Quantum Materials Database"}, "values": {"band_gap_eV": 0.0}, "ground_state": {"method": "r²SCAN", "program": "dft", "energy_above_hull_meV_per_atom": 31, "band_gap_eV": 0.0, "magnetic_order": "none"}, "run_times": {"this_property": ["HSE06 single point with band energies (16 atoms, 162 k-points, bands at 3 k-points): 2.1 min on 16 vCPUs (AMD EPYC)."]}}